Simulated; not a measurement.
{"film": "amorphous In–Ga–Zn oxide (In:Ga:Zn = 1:3:6)", "defect": "none", "method": "Plane-wave PAW DFT in VASP 6.6.1, with the potentials In_d, Ga_d_GW, Zn, O and H, at 450 eV, in a periodic amorphous cell of about 72 metal atoms, made self-consistent at the one k-point (¼, ¼, ¼). Each run begins with a rough one in PBEsol, which in a charged cell gives a BRMIX warning, as it starts from neutral atoms. Every run is a single point at a structure that r²SCAN relaxed in our DFT code, in a cell that a learned potential had quenched. r²SCAN and LAK are meta-GGAs, and HSE06 is a screened hybrid. A shift is a core electron's binding energy, as XPS sees it, less its element's mean in the perfect cell. An initial-state shift has no hole, and is that of the depth of r²SCAN's 1s level, for the metals too. A shift with the hole comes from the cost in total energy of taking an electron from one atom's O 1s, In 3d, Ga 2p or Zn 2p shell and out of the cell, while the valence electrons relax, without spin, and the atoms and the other core electrons are held. That cost less the 1s level's depth is set against its mean over eight O, or two atoms of that metal, drawn at random from the perfect cell, and the difference is added to the initial-state shift. So a cell's drawn atoms of one element have the same mean shift in every method, and the methods' agreement on the metals is partly by construction. The crystals were relaxed in r²SCAN in VASP, and then run likewise. In, Ga and Zn count as bonded to O within 2.65, 2.35 and 2.5 Å, and to H within 2.45, 2.2 and 2.25, and H to O within 1.3.", "film's_making": "The film is modelled by 8 cubic, periodic and stoichiometric cells of 154 atoms, with no surface and no hydrogen of their own. A learned potential cooled each from a melt, at 10 K/ps from 1,900 to 700 K, at no pressure. r²SCAN relaxed the cells to zero pressure, though a cube keeps a shear stress of about 1 GPa, and aged them: it put a vacancy (neutral, and +2) or a proton at each O, or a hydride beside each metal atom, relaxed, undid that and relaxed again, and kept any form that was over 0.04 eV lower with no O–O or metal–metal bond. A wider search can still find lower ones. A sputtered or ALD film isn't made so, and its structure may differ.", "known_errors": "An initial-state shift can have the wrong sign beside a defect: in our first 450 or so defects, r²SCAN's hole added 0.4 to 1.0 eV at a hydroxyl, and took 0.3 to 1.0 eV from a metal with trapped electrons, 0.2 ± 0.1 from a hydride's metal and 0.1 ± 0.2 from an O beside a vacancy. Beside a charged defect that was alone, with no free carriers, the shifts would be roughly 0.2 eV higher for each positive charge and lower for each negative one, which can be 100% of them, and that isn't added. The few drawn atoms leave the zero of the shifts with a hole unsure by about 0.04 eV, or 8% of a shift of 0.5 eV. In five defects' cells, a cutoff of 600 eV or four k-points moved r²SCAN's shifts by at most 0.01 eV, or 2% of their mean size. Between gases, such shifts were within about 5% of those of PySCF with all electrons, though each metal had only two or three gases. No larger cell was tried, and no second code has repeated a film.", "lab_check": "Against hydroxyls' measured O 1s shifts in eight crystalline hydroxides and oxyhydroxides, r²SCAN's were 14% (0.16 eV) off on average, mostly too small, which passes our bar of 25%. LAK's and HSE06's were 12% off. In amorphous InGaZnO₄, ZnGa₂O₄ and ZnAl₂O₄, seven separations of O 1s from a metal's line, less the same in that metal's own oxide, were 92% (0.23 eV) off in r²SCAN, which misses that bar, though the sources themselves scatter by 0.1 to 0.3 eV. The shifts of metal–metal bonds in GaSe and InSe had the right sign and were 33% too small, but are too few for a test. No shift at a vacancy or a hydride was checked.", "series": "XPS shifts: perfect cells of amorphous In–Ga–Zn oxide (In:Ga:Zn = 1:3:6)", "cell": {"name": "cell 6", "atoms": "In7 Ga21 Zn42 O84", "side_Å": 12.43, "film's_density_g/cm³": 5.44}, "atoms": [{"line": "In 3d of atom 2", "neighbours": "O at 2.11, 2.12, 2.21, 2.21, 2.27 and 2.32 Å; nearest metal Ga at 3.02 Å", "initial-state_shift_in_r²SCAN_eV": -0.3, "shift_with_the_hole_eV": {"r²SCAN": -0.25, "LAK": -0.26, "HSE06": -0.29}}, {"line": "In 3d of atom 3", "neighbours": "O at 2.08, 2.10, 2.14, 2.27 and 2.36 Å; nearest metal Zn at 3.00 Å", "initial-state_shift_in_r²SCAN_eV": 0.45, "shift_with_the_hole_eV": {"r²SCAN": 0.41, "LAK": 0.41, "HSE06": 0.44}}, {"line": "Ga 2p of atom 20", "neighbours": "O at 1.85, 1.89, 1.89 and 1.91 Å; nearest metal Ga at 2.95 Å", "initial-state_shift_in_r²SCAN_eV": 0.4, "shift_with_the_hole_eV": {"r²SCAN": 0.38, "LAK": 0.41, "HSE06": 0.41}}, {"line": "Ga 2p of atom 27", "neighbours": "O at 1.82, 1.83, 1.85 and 1.87 Å; nearest metal Zn at 3.05 Å", "initial-state_shift_in_r²SCAN_eV": -0.3, "shift_with_the_hole_eV": {"r²SCAN": -0.28, "LAK": -0.3, "HSE06": -0.3}}, {"line": "Zn 2p of atom 32", "neighbours": "O at 1.95, 1.97, 2.00 and 2.01 Å; nearest metal Zn at 2.75 Å", "initial-state_shift_in_r²SCAN_eV": 0.13, "shift_with_the_hole_eV": {"r²SCAN": 0.07, "LAK": 0.07, "HSE06": 0.07}}, {"line": "Zn 2p of atom 61", "neighbours": "O at 1.96, 1.97, 2.00 and 2.04 Å; nearest metal Zn at 2.68 Å", "initial-state_shift_in_r²SCAN_eV": -0.06, "shift_with_the_hole_eV": {"r²SCAN": 0.0, "LAK": 0.0, "HSE06": 0.0}}, {"line": "O 1s of atom 76", "neighbours_(and_how_many_O_each_metal_has)": "Zn at 1.95 Å (4 O), Zn at 1.99 Å (4 O), Zn at 2.01 Å (4 O), Zn at 2.11 Å (4 O)", "initial-state_shift_in_r²SCAN_eV": 0.14, "shift_with_the_hole_eV": {"r²SCAN": -0.1, "LAK": -0.11, "HSE06": -0.1}}, {"line": "O 1s of atom 79", "neighbours_(and_how_many_O_each_metal_has)": "Zn at 2.04 Å (4 O), Ga at 2.07 Å (5 O), In at 2.17 Å (5 O), In at 2.24 Å (6 O)", "initial-state_shift_in_r²SCAN_eV": -0.04, "shift_with_the_hole_eV": {"r²SCAN": -0.28, "LAK": -0.27, "HSE06": -0.28}}, {"line": "O 1s of atom 87", "neighbours_(and_how_many_O_each_metal_has)": "Ga at 1.82 Å (4 O), Ga at 1.95 Å (5 O), In at 2.12 Å (6 O)", "initial-state_shift_in_r²SCAN_eV": -0.34, "shift_with_the_hole_eV": {"r²SCAN": -0.24, "LAK": -0.23, "HSE06": -0.25}}, {"line": "O 1s of atom 91", "neighbours_(and_how_many_O_each_metal_has)": "Ga at 1.81 Å (4 O), Zn at 1.96 Å (5 O), In at 2.11 Å (6 O)", "initial-state_shift_in_r²SCAN_eV": -0.38, "shift_with_the_hole_eV": {"r²SCAN": -0.35, "LAK": -0.34, "HSE06": -0.35}}, {"line": "O 1s of atom 92", "neighbours_(and_how_many_O_each_metal_has)": "Ga at 1.79 Å (4 O), Zn at 1.91 Å (4 O), Zn at 1.94 Å (4 O)", "initial-state_shift_in_r²SCAN_eV": -0.01, "shift_with_the_hole_eV": {"r²SCAN": 0.11, "LAK": 0.12, "HSE06": 0.1}}, {"line": "O 1s of atom 108", "neighbours_(and_how_many_O_each_metal_has)": "Zn at 1.93 Å (4 O), Zn at 1.96 Å (4 O), Zn at 1.99 Å (4 O), Zn at 2.04 Å (4 O)", "initial-state_shift_in_r²SCAN_eV": 0.19, "shift_with_the_hole_eV": {"r²SCAN": 0.1, "LAK": 0.07, "HSE06": 0.08}}, {"line": "O 1s of atom 140", "neighbours_(and_how_many_O_each_metal_has)": "Ga at 1.86 Å (4 O), Zn at 1.97 Å (5 O), Zn at 2.03 Å (4 O), Zn at 2.07 Å (4 O)", "initial-state_shift_in_r²SCAN_eV": -0.04, "shift_with_the_hole_eV": {"r²SCAN": 0.01, "LAK": -0.01, "HSE06": 0.01}}, {"line": "O 1s of atom 143", "neighbours_(and_how_many_O_each_metal_has)": "Ga at 1.82 Å (4 O), Ga at 1.84 Å (4 O), Zn at 1.97 Å (4 O)", "initial-state_shift_in_r²SCAN_eV": 0.43, "shift_with_the_hole_eV": {"r²SCAN": 0.69, "LAK": 0.71, "HSE06": 0.72}}], "initial-state_shifts_of_all_its_atoms_in_r²SCAN_eV": {"In": {"atoms": 7, "standard_deviation": 0.26, "least": -0.3, "most": 0.45, "mean_by_neighbours,_where_three_or_more_have_them": {"the 4 with 5 O": 0.14, "the 3 with 6 O": -0.18}}, "Ga": {"atoms": 21, "standard_deviation": 0.31, "least": -0.6, "most": 0.51, "mean_by_neighbours,_where_three_or_more_have_them": {"the 19 with 4 O": 0.0}}, "Zn": {"atoms": 42, "standard_deviation": 0.29, "least": -0.68, "most": 0.46, "mean_by_neighbours,_where_three_or_more_have_them": {"the 37 with 4 O": -0.01, "the 4 with 5 O": 0.0}}, "O": {"atoms": 84, "standard_deviation": 0.38, "least": -0.65, "most": 1.05, "mean_by_neighbours,_where_three_or_more_have_them": {"the 8 with Ga2Zn": 0.14, "the 6 with Ga2Zn2": 0.56, "the 21 with GaZn2": -0.33, "the 11 with GaZn3": 0.15, "the 7 with In2Zn2": 0.08, "the 3 with InGa2Zn": 0.51, "the 6 with InGaZn": -0.25, "the 6 with InGaZn2": -0.01, "the 9 with Zn4": -0.01}}}, "mean_binding_energy_of_O_1s_less_a_metal_line's,_less_the_same_in_its_crystalline_oxide_eV": {"In 3d, against In₂O₃": {"r²SCAN": 0.14, "LAK": 0.11, "HSE06": 0.09}, "Ga 2p, against β-Ga₂O₃": {"r²SCAN": -0.17, "LAK": -0.17, "HSE06": -0.18}, "Zn 2p, against ZnO": {"r²SCAN": -0.26, "LAK": -0.24, "HSE06": -0.23}}, "mean_seconds_for_one_hole_on_16_vCPUs,_with_the_last_two_starting_from_r²SCAN's_orbitals": {"the start in PBEsol": 200, "r²SCAN": 266, "LAK": 358, "HSE06": 2265}, "run_times": ["r²SCAN ground state, with core levels and field gradients, in VASP (154 atoms): 434 s on 16 vCPUs (Intel Xeon).", "single points with a core hole in r²SCAN, then LAK, then HSE06, in VASP, 14 runs (154 atoms): 2,122 to 3,795 s each on 16 vCPUs (AMD EPYC, Intel Xeon).", "LAK ground state, with core levels and field gradients, in VASP (154 atoms): 616 s on 16 vCPUs (AMD EPYC).", "HSE06 ground state, with core levels and field gradients, in VASP (154 atoms): 2,667 s on 16 vCPUs (AMD EPYC)."]}